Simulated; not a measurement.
{"formula": "Sr2IrGa7", "space_group": "P-4m2", "property": "plasma frequency and Fermi velocity", "method": {"name": "r²SCAN", "program": "The DFT code and BoltzTraP2 26.3.1", "known_error": "In our tests on 28 metals, its plasma frequencies missed the measured ones by 13% in the median and were mostly too high, most of all in the magnets Fe and FeSn, at 1.7 and 2.6 times the measured."}, "notes": ["BoltzTraP2 interpolated the bands from 1650 irreducible k-points. The sums over the Fermi surface are at 300 K, without spin–orbit coupling. The plasma frequency is Drude's, unscreened. All electrons are taken to have one mean free path λ, which isn't calculated. Correlations that make electrons heavier are left out."], "values": {"plasma_frequency_eV": 4.7, "rms_fermi_velocity_1e5_m_per_s": 6.58, "resistivity_times_mean_free_path_1e-16_ohm_m2": 15.7, "lowest_plasma_frequency_eV": 3.44, "highest_plasma_frequency_eV": 5.22, "resistivity_times_mean_free_path_along_best_axis_1e-16_ohm_m2": 13.2, "resistivity_times_mean_free_path_along_worst_axis_1e-16_ohm_m2": 25.4}, "structure": {"cell": {"a": 4.292, "c": 10.919}, "sites": [["Sr", "2g", 0, 0.5, 0.2462], ["Ir", "1a", 0, 0, 0], ["Ga", "1b", 0.5, 0.5, 0], ["Ga", "1c", 0.5, 0.5, 0.5], ["Ga", "1d", 0, 0, 0.5], ["Ga", "2g", 0, 0.5, 0.6365], ["Ga", "2g", 0, 0.5, 0.8736]], "relaxed_in": "r²SCAN", "starting_structure": "a calculated one from the Alexandria database"}, "ground_state": {"method": "r²SCAN", "program": "dft", "energy_above_hull_meV_per_atom": 82, "magnetic_order": "none"}, "notes_on_the_results": {"notes": ["The plasma frequency is 5.22 eV in the ab plane and 3.44 along c, with a root mean square of 4.70. On their own k-mesh, these sums have 0.39 states per eV and atom at the Fermi level.", "The resistivity times λ is 13.2 × 10⁻¹⁶ Ω m² in the ab plane and 25.4 along c, with a harmonic mean of 15.7."]}, "run_times": {"this_property": ["r²SCAN single point with band energies (10 atoms, 256 k-points, bands at 50 k-points): 77 s on 4 vCPUs (Intel Xeon).", "r²SCAN single point with band energies, 8 runs (10 atoms, 256 k-points): from 11 s (bands at 105 k-points) to 55 s (bands at 1,650 k-points) on 16 vCPUs, summing to 4.1 min.", "BoltzTraP2, band interpolation and Boltzmann transport, 5 runs (10 atoms, 5 bands): from 6 s (50 irreducible k-points) to 29 s (1,650 irreducible k-points) on 4 vCPUs (AMD EPYC), summing to 60 s.", "Together these used 75 vCPU-minutes."]}}